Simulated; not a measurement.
{"formula": "Sr2Ni3Sn5", "space_group": "Ibam", "property": "Bader charges", "method": {"name": "r²SCAN, with Bader's analysis of the density", "program": "our DFT code", "known_error": "In our tests on over 100 crystals, our DFT code's and VASP's mean charges of an element differed by 0.01 e in the median, and by about 0.3 e at most, in perchlorates, where our DFT code's match a calculation with all the electrons."}, "notes": ["Sites are numbered by element in the order of the structure's list, and are given only where an element's atoms differ by 0.05 e or more.", "A Bader charge is not an oxidation state: in a salt it's usually smaller, and in an alloy it also counts how the atoms share the space.", "Our own script averages the atoms' charges, and gives any maximum of the density on a bond between two like atoms of a non-metal or metalloid to those atoms.", "Electrons between the atoms, as in an electride, count as an atom's unless the density has a maximum there.", "The values leave out spin–orbit coupling."], "structure": {"cell": {"a": 10.779, "b": 12.808, "c": 6.435}, "sites": [["Sr", "8j", 0.2425, 0.361, 0], ["Ni", "4a", 0, 0, 0.25], ["Ni", "8j", 0.1131, 0.6289, 0], ["Sn", "4b", 0.5, 0, 0.25], ["Sn", "8g", 0, 0.2455, 0.25], ["Sn", "8j", 0.1537, 0.0942, 0]], "relaxed_in": "r²SCAN", "starting_structure": "a calculated one from the Alexandria database"}, "values": {"mean_charges_e": {"Sr": 1.35, "Ni": -0.55, "Sn": -0.21}, "charges_of_unlike_sites_e": {"Ni1": -0.37, "Ni2": -0.63, "Sn1": -0.01, "Sn2": -0.24, "Sn3": -0.29}, "mean_basin_volumes_Å3": {"Sr": 19.0, "Ni": 17.9, "Sn": 26.1}}, "ground_state": {"method": "r²SCAN", "program": "our DFT code", "energy_above_hull_meV_per_atom": 37, "magnetic_order": "none"}, "run_times": {"this_property": ["Our DFT code, r²SCAN single point with Bader charges (20 atoms, 256 k-points): 58 s on 16 vCPUs (Intel Xeon)."]}}